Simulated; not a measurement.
{"step": "AlH3(N(CH3)3)* → AlH3* + N(CH3)3*", "covered_by": "F*, 12 in the cell, or 11.8 a nm²", "face": "Ru(0001)", "about": "Part of a network of reactions for the thermal atomic layer deposition of Ru on itself. The slab was cut from the crystal at rev-vdW-DF2's lattice (a = 2.711, c = 4.276 Å), and is 6.4 Å thick, with its lowest 50% of atoms held. In rev-vdW-DF2's tests of this slab with Cl, CO and an adatom, a finer k-mesh than the energies' moved an energy of adsorption by up to 0.01 eV (0.5%), a wider cell (where the site was the same) by 0.01 eV (0.6%), and more held layers by 0.07 eV (3.3%), where the percentages are of those energies' mean size.", "method": "Plane-wave PAW DFT in our DFT code. rev-vdW-DF2 made the structures and vibrations, from starts that learned potentials proposed, and r²SCAN+rVV10, optB88-vdW and RPBE are single points on those structures. optB88-vdW is close kin to rev-vdW-DF2, so their agreement shows little. RPBE has no dispersion, so it binds large fragments too weakly, to the slab and to each other. A star marks what is adsorbed. Energies are electronic, with no zero-point energy unless they say so. PET-MAD ran with D3 dispersion. The slab is Ru64, with its lowest 32 atoms held, in a cell of 1.02 nm² by 27.5 Å, with a dipole correction. Its k-mesh is 2×2 shifted for structures and 3×3 shifted for energies, which are extrapolated from a Gaussian smearing of 0.2 eV. Each energy had a search for lower electronic states. rev-vdW-DF2's also tested for a magnet, and the other methods have spin only where it found one. In a bond or a structure the slab's atoms are marked (s) and the layer's (l), and z is from the slab's highest atom under the layer alone. Atoms count as bonded within 1.22 times the sum of their covalent radii plus 0.1 Å, and hollows of different stacking aren't told apart. Wavenumbers are with the slab held still, so by the reduced mass the stretch of a bond to one of its atoms is too low, by up to about half where that atom is much the lighter. The layer is held still too, so the stretch of a heavy atom's bond to one of its light atoms can be several times too low. The layer's copies are spectators, and whatever the equation names is added to them. Every structure has that same count, which stay whole on the slab but are arranged anew, and its energy is taken against the layer alone, as its own search arranged it, which needn't be the lowest way. What is added can squeeze the spectators into the rest of a small cell, which can cost more than on a wide face at this coverage. Only a metal atom that is added, bare or in a complex, may bond to spectators, and not if one of its ligands is their like. Any other bond to one counts as another species, and so as another step. Whether such a layer would form, or last at a process's temperature, isn't tested here. Each reactant and product is at its lowest found, in a cell of its own with the whole layer. But AlH3(N(CH3)3)* was sought by landing the free molecule, so a lower form may lie behind a barrier. A path may pass through such a form, and the values still count from the given one.", "the_layer_alone_in_rev-vdW-DF2": {"copies_by_their_bonds": {"F to 3 Ru": 8, "F to 1 Ru": 4}}, "search": "The learned potential PET-MAD began 36 scans and 80 guesses with the bonds half made, tried tops in 64 further arrangements of the spectators, and refined the lowest. DFT tried 1 of its lowest paths, and a lower one may exist. Moves between sites, of the spectators too, are taken to be faster than the step.", "known_errors": ["Against 15 barriers of small molecules on Ru, Rh, Ir and NiAl, derived from measurements (three are those of functionals that match molecular beams, one of them RPBE), the mean absolute error was 0.41 eV (46% of the mean size) in rev-vdW-DF2, 0.50 (55%) in r²SCAN+rVV10, 0.35 (39%) in optB88-vdW and 0.16 (18%) in RPBE. On average rev-vdW-DF2 put the 7 from the gas 0.56 eV (77%) too low, the 5 splittings on the surface 0.29 eV (31%) too low and the 3 recombinations 0.28 eV (22%) too high. In rev-vdW-DF2, 29 differences between them of over 0.2 eV (0.87 on average) were 58% off, and 86% had the right sign. So rev-vdW-DF2 missed our pass mark (0.2 eV and 25%, with differences under 50% off and 85% right in sign). RPBE met it. Trends between faces are barely tested. No measured case had a halogen, a precursor or a large ligand, or was on Mo or a silicide.", "In all 26 whole reactions that were checked against tabulated enthalpies (of metal halides, carbonyls and RuO₄), all four methods put the way from the gaseous precursor to the film too far uphill, by a mean 1.6 to 1.9 eV a molecule (47% to 57% of the mean size). Their spread doesn't show this error, and how it's shared among the steps is unknown.", "That check is of clean faces. Among spectators only two values were checked, water's binding among O on Ru and CO's barrier to burning among O on Rh (with 0.44 of a layer, against the measured 0.5), and the mean absolute error was 0.18 eV (20% of the mean size) in rev-vdW-DF2, 0.33 (37%) in r²SCAN+rVV10, 0.18 (21%) in optB88-vdW and 0.27 (30%) in RPBE. These are too few for a pass.", "A lower arrangement may exist. A fragment that is no step's reactant has seldom had such a start.", "Of 161 random states and tops on covered faces, a search twice as long from another seed found one lower by over 0.1 eV for 29 (18%), by 1.12 eV at most, and only a higher one for 25. It found one for 1 of the 2 that had none.", "In 14 random cases with no spin in the narrower cells, VASP's r²SCAN+rVV10 gave the saddles' heights over their two ends within 0.008 eV of this program's on average (1.0% of their mean size), and 0.04 eV at worst."], "outcome": "On the lowest proposed path DFT couldn't converge this step's saddle, so the barrier is only an estimate, which may be too high or too low. The top is no stationary point: DFT relaxed it with its reacting coordinates held where PET-MAD's path was highest, and with springs on any other bond within the adsorbate that was about to part. Its distances from the slab were held too, as a first relaxation slid away from that point or was otherwise unsound. ", "top_above_the_free_molecule_eV": {"clean": {"rev-vdW-DF2": -2.78, "r²SCAN+rVV10": -3.18, "optB88-vdW": -2.69, "RPBE": -1.83}}, "in_rev-vdW-DF2": {"apart": {"AlH3(N(CH3)3)*": "Al to 3 Ru; H to 1 Ru (×3)"}, "at_the_top": {"bonds_to_the_slab_Å": {"Al1–Ru(s)": [2.47, 2.47, 2.49], "H15–Ru(s)": [1.75], "H16–Ru(s)": [1.75], "H17–Ru(s)": [1.76]}, "own_bonds_Å": {"C2–N6": 1.46, "N6–C7": 1.46, "N6–C11": 1.46, "Al1–H15": 1.75, "Al1–H16": 1.75, "Al1–H17": 1.75}, "bader_charge_e": 1.11, "bader_charges_e": {"Al1": 2.08, "C2": 0.33, "N6": -0.97, "C7": 0.33, "C11": 0.33}, "work_function_eV": {"the_layer_alone": 7.5, "with_it": 5.7}, "wavenumbers_cm-1": "78i 22 32 34 82 83 189 210 237 261 264 266 338 411 414 547 580 581 802 1015 1017 1038 1077 1078 1106 1118 1127 1153 1259 1262 1394 1395 1422 1425 1429 1429 1451 1452 1454 1462 1486 1488 2847 2849 2859 2991 2993 2998 3039 3041 3043", "to_the_nearest_spectators_Å": ["H15–F(l) 2.54", "H16–F(l) 2.54", "H17–F(l) 2.57"]}}, "doubts": ["The barrier to getting through the layer from the gas has no estimate here, and may be what limits this step.", "Some of these results are doubtful; see the notes after them."], "notes_on_the_results": {"doubts": ["In rev-vdW-DF2 1 of 2 starts of AlH3(N(CH3)3)* didn't stay as they were. The lowest of those bonded to a spectator, or changed or pushed off one, 0.03 eV above the given state.", "On PET-MAD 23 of 56 starts of AlH3(N(CH3)3)* broke up, so it may split where it reaches the slab, as most of those starts put it in a ready hole in the layer. Its state is only the lowest that stayed whole."]}, "run_times": ["a search for a fragment's layers with the learned potential PET-MAD (88 atoms): 1,569 s on 16 vCPUs (AMD EPYC).", "anneals by molecular dynamics, and relaxations with a learned potential, and not DFT (76 atoms): 120 s on one shared H100.", "relaxations with a learned potential, and not DFT (76 atoms): 2 s on one shared H100.", "rev-vdW-DF2 relaxation of a slab in our DFT code, 4 runs (76 atoms): 44 to 110 s each on 16 vCPUs (AMD EPYC).", "rev-vdW-DF2 single point on a slab in our DFT code, with a search for lower electronic states, 4 runs (76 to 93 atoms): 27 to 541 s each on 16 vCPUs (AMD EPYC, Intel Xeon).", "a search for a fragment's poses with the learned potential PET-MAD (81 atoms): 772 s on 16 vCPUs (AMD EPYC).", "a search for a step's saddles with the learned potential PET-MAD, 2 runs (81 to 93 atoms): 1,652 to 3,943 s each on 16 vCPUs (Intel Xeon).", "a search for a fragment's poses among spectators with the learned potential PET-MAD (93 atoms): 1,172 s on 16 vCPUs (Intel Xeon).", "rev-vdW-DF2 search for a saddle and its ends in our DFT code, with the learned potential PET-MAD choosing the steps (93 atoms): 675 s on 16 vCPUs (AMD EPYC).", "r²SCAN+rVV10 single point on a slab in our DFT code, with a search for lower electronic states, 2 runs (76 to 93 atoms): 150 to 334 s each on 16 vCPUs (AMD EPYC, Intel Xeon).", "optB88-vdW single point on a slab in our DFT code, with a search for lower electronic states, 2 runs (76 to 93 atoms): 75 to 94 s each on 16 vCPUs (AMD EPYC, Intel Xeon).", "RPBE single point on a slab in our DFT code, with a search for lower electronic states, 2 runs (76 to 93 atoms): 89 to 98 s each on 16 vCPUs (AMD EPYC, Intel Xeon).", "rev-vdW-DF2 relaxation of a held top in our DFT code, with the learned potential PET-MAD choosing the steps (93 atoms): 205 s on 16 vCPUs (Intel Xeon).", "rev-vdW-DF2 force constants of an adsorbate by finite differences in our DFT code, 3 runs (93 atoms): 701 to 1,742 s each on 16 vCPUs (Intel Xeon)."]}